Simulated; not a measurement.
{"property": "core-level binding energies and their shifts (XPS)", "surface": "TiN(111), with a full layer of NH in the places of the next N", "species": "AlMe3 (trimethylaluminium), adsorbed whole. Its Al is bonded to 1 N of the surface. Within the slab 1 Ti–H bond formed.", "structure_from": "r²SCAN+rVV10 in our DFT code relaxed it, after a search with a learned potential. It's the lowest structure found in which the adsorbate stays whole, and its reactions, which may lead lower, weren't searched for. In that functional it lies at -1.00 eV from the clean slab and the free adsorbate.", "series": ["Core levels after adsorption of the methylaluminium chlorides on TiN(111), with a full layer of NH in the places of the next N, changing the number of Cl", "Core levels after adsorption of compounds of Al on TiN(111), with a full layer of NH in the places of the next N, changing the ligands", "Core levels after adsorption of the compounds MMe3 on TiN(111), with a full layer of NH in the places of the next N, changing the central atom M", "Core levels after adsorption of AlMe3 on NHx-ended nitrides, changing the nitride", "Core levels after adsorption of AlMe3 on TiN(111), changing how the surface is ended"], "slab": "The slab was cut from the bulk crystal, with 7 atomic layers, of which 4 are Ti. The lowest 3 are held at the bulk's places. A held layer of O covers its back. Here its cell has 48 Ti, 48 N, 21 H, 12 O, Al and 3 C in all, on 0.93 nm², which makes 1.08 of the added species per nm². The full, ordered layer is an idealised ending.", "definition": "A binding energy is the energy that takes one electron out of that atom's core shell, with the other electrons relaxed and the nuclei held, as in the main line of an X-ray photoelectron spectrum (XPS). It counts from the Fermi level. For a shift from a gas, the clean face's work function is added. A shift is this line less the other, so that a positive one is a higher binding energy. Its initial-state part is the change in the depth of the shell's Kohn–Sham level without a hole, and its final-state part is the rest, which is negative where the hole is better screened. Satellites, multiplets and vibrations are left out.", "method": "Plane-wave PAW DFT in VASP 6.6.1, in r²SCAN, RPBE and PBEsol, all on that one structure, with a cutoff of 450 eV, real-space projectors, Gaussian smearing of 0.15 eV, a shifted 3×3 mesh, and the Coulomb kernel cut off across the vacuum. The PAW files are Ti_sv, N_GW, H, O, Al_GW and C. Each energy is the difference of two self-consistent total energies, with and without the hole (ΔSCF). The hole is spherical and has no spin, and the rest of the core is frozen. The runs have no spin. The electron goes to the Fermi level. Our own classical correction, for a charge and its mirror image with the calculated dipole, takes out the repulsion of the hole's periodic images. Charges are Bader's, from critic2, and count the hole's own. They're only a rough guide to a shift, since a hole makes its atom's basin swell, and the border between two atoms of one element moves easily. So a species' gain of Bader electrons overstates what the hole draws from the slab, most of all where its atom is bonded to the surface. A bond here is a distance within about 0.4 Å of the sum of two covalent radii.", "scale": "The calculation gives only differences, so each functional is made to match one measured line of each element, which no shift depends on: Al 2p3/2 at 72.7 eV from the Fermi level in aluminium (as given by Preobrajenski et al., 2021); C 1s at 290.84 eV in CH4 gas (as given by Wang and Chong, 2025); N 1s at 405.52 eV in NH3 gas (as given by Jana and Herbert, 2023); Ti 2p3/2 at 453.8 eV from the Fermi level in titanium (as given by the X-Ray Data Booklet).", "known_errors": "Our lab check was on faces of metals, clean and with atoms or small molecules. r²SCAN missed 19 measured shifts of the substrate's own top atoms by 0.07 eV on average, or 20% of their mean size (RPBE by 0.06 eV and PBEsol by 0.06 eV), and by 0.1 at most, and had the right sign in 15 of the 15 of 0.2 eV or more. It missed 34 binding energies by 0.20 eV on average, or 0.05% (RPBE by 0.26 eV and PBEsol by 0.27 eV), and by 0.7 at most. In a change of those from one species or surface to another it missed by 0.29 eV, or 23% of the changes' mean size. That met our own marks. It had no case like this one, with such a species on this sort of substrate, so these values' errors may be larger. The scale of Al and Ti is set in a metallic crystal, and carries over to other materials less well. On such scales r²SCAN's binding energies of gases were off from measurements by -0.1 to +0.1 eV for Sn, -1.2 to -0.3 eV for Ti, -1.1 to -0.3 eV for Cr, +0.3 to +0.4 eV for Fe and +0.2 to +0.9 eV for Co (at most 0.3%), and no other element was tested. A distance between such a line and another element's has that error too, and shifts between like compounds should be surer. On the molecules by which we chose the PAW files, r²SCAN's shifts differed on average from those of all-electron PySCF, whose whole core relaxes, by 0.15 eV for Al (6%; 6 molecules; 0.09 eV in the final-state part alone), 0.05 eV for C (1%; 10 molecules; 0.03 eV in the final-state part alone), 0.04 eV for N (1%; 8 molecules; 0.02 eV in the final-state part alone) and 0.09 eV for Ti (3%; 3 molecules; 0.10 eV in the final-state part alone). In tests on Al, Cu or Ru, a line moved by 0.02 eV on average and 0.07 at most with the holes twice as far apart, at the same coverage (6 holes, in PBEsol); by 0.01 eV on average and 0.02 at most with a finer k-mesh (6 holes, in PBEsol); by 0.04 eV on average and 0.14 at most with a cutoff of 600 eV and exact projectors (6 holes, in r²SCAN). At the top of a tall species the holes' distance moved one by 0.11 eV. No thicker slab of a metal was tested. No shift of a surface species from a free molecule was checked against measurements, and such a one also has the error of the face's vacuum level. The lines are for this coverage, and include the field of the species in the other cells. In three PBEsol tests outside metals, a quarter of the coverage moved a line by 0.14 to 0.37 eV, or 14 to 27% of the species' change to the vacuum level. A line also depends on its structure: bonds 0.02 Å shorter moved one molecule's Hf 4f by 0.22 eV.", "substrate": {"about": "Its own lines are of a hole in a supercell of 128 atoms of the bulk crystal, at the slab's calculated lattice. The scales' crystals have lattices of their own, so even a pure metal's line can differ a little from the one that sets its scale.", "binding_energy_eV": {"Ti 2p3/2": {"r²SCAN": 454.73, "RPBE": 454.75, "PBEsol": 454.76}, "N 1s": {"r²SCAN": 397.22, "RPBE": 397.22, "PBEsol": 397.43}}, "clean_face's_work_function_eV": {"r²SCAN": 2.43, "RPBE": 2.39, "PBEsol": 2.54}, "work_function_with_the_species_in_r²SCAN_eV": 4.05}, "lines": [{"line": "Al 2p3/2", "atom": "Al1", "which_is": "Al in AlMe3, bonded to 3 C, and to N of the surface", "atoms_like_it_with_itself": 1, "bond_lengths_ang": {"C": [2.0, 2.0, 2.01], "surface N": [2.04]}, "height_over_the_clean_face's_outermost_heavy_atom_ang": 2.2, "doubt": "With a hole in every cell the work function is under 2 eV, so the species probably draws too many electrons. In one such test, putting the holes twice as far apart cut those by 30%, and the line by 0.11 eV.", "binding_energy_eV": {"r²SCAN": 72.68, "RPBE": 72.62, "PBEsol": 72.54}, "shifts": [{"from": "free AlMe3's Al bonded to 3 C", "eV": {"r²SCAN": -4.23, "RPBE": -4.28, "PBEsol": -4.23}, "initial-state_part_in_r²SCAN_eV": -2.17, "final-state_part_in_r²SCAN_eV": -2.06}], "in_r²SCAN": {"bader_charge_without_and_with_the_hole_e": [2.31, 2.37], "species'_gain_of_bader_electrons_with_the_hole": 0.37, "correction_for_the_hole's_images_already_included_eV": -0.17}}, {"line": "C 1s", "atom": "C2", "which_is": "C in AlMe3, bonded to 3 H and Al", "atoms_like_it_with_itself": 3, "bond_lengths_ang": {"H": [1.1, 1.1, 1.1], "Al": [2.0]}, "height_over_the_clean_face's_outermost_heavy_atom_ang": 2.9, "doubt": "With a hole in every cell the work function is under 2 eV, so the species probably draws too many electrons. In one such test, putting the holes twice as far apart cut those by 30%, and the line by 0.11 eV.", "binding_energy_eV": {"r²SCAN": 283.72, "RPBE": 283.74, "PBEsol": 283.76}, "shifts": [{"from": "free AlMe3's C bonded to 3 H and Al", "eV": {"r²SCAN": -3.31, "RPBE": -3.31, "PBEsol": -3.25}, "initial-state_part_in_r²SCAN_eV": -1.7, "final-state_part_in_r²SCAN_eV": -1.61}], "in_r²SCAN": {"bader_charge_without_and_with_the_hole_e": [-0.68, -1.32], "species'_gain_of_bader_electrons_with_the_hole": 0.21, "range_of_the_like_atoms'_initial-state_shifts_from_this_one_eV": [-0.05, 0.03], "correction_for_the_hole's_images_already_included_eV": -0.26}}, {"line": "N 1s", "atom": "N3", "which_is": "surface N bonded to H and 3 Ti, and to Al of the species", "atoms_like_it_with_itself": 1, "bond_lengths_ang": {"H": [1.04], "Ti": [2.09, 2.12, 2.26], "species Al": [2.04]}, "hydrogen_bonds": ["donated to N, 2.14 Å from the H"], "height_over_the_clean_face's_outermost_heavy_atom_ang": 0.2, "binding_energy_eV": {"r²SCAN": 396.95, "RPBE": 396.89, "PBEsol": 397.05}, "shifts": [{"from": "the substrate's own line", "eV": {"r²SCAN": -0.27, "RPBE": -0.33, "PBEsol": -0.39}, "initial-state_part_in_r²SCAN_eV": -0.84, "final-state_part_in_r²SCAN_eV": 0.57}], "in_r²SCAN": {"bader_charge_without_and_with_the_hole_e": [-1.72, -1.48], "correction_for_the_hole's_images_already_included_eV": -0.01}}], "agreement_of_the_functionals": {"shifts_whose_sign_they_agree_on": 3, "shifts_whose_sign_they_disagree_on": 0, "their_mean_span": "0.08 eV, or 3% of the shifts' mean size"}, "clean_face's_top_atoms'_binding_energies_in_r²SCAN_eV": ["N bonded to H and 3 Ti, 0.0 Å deep: 396.56", "N bonded to 6 Ti, 2.3 Å deep: 397.12"], "structure": {"about": "In Å, with z along the outward normal. The atoms with lines are numbered, and the rest of the species and the slab's nearest atoms follow.", "cell_ang": [[10.347, 0.0, 0.0], [-5.174, 8.961, 0.0], [0.0, 0.0, 24.0]], "atoms": ["Al1 0.00 0.00 0.00", "C2 -1.58 0.98 0.71", "N3 0.40 0.20 -1.99", "C 1.65 0.86 0.75", "H 2.61 0.40 0.46", "H 1.59 0.77 1.84", "H 1.74 1.93 0.54", "H -1.58 2.07 0.59", "H -1.52 0.82 1.80", "H -2.58 0.62 0.42", "C -0.13 -1.87 0.70", "H -0.96 -2.50 0.36", "H 0.79 -2.47 0.64", "H -0.30 -1.72 1.77", "H 1.25 0.62 -1.60", "H -2.16 1.73 -1.21", "H 0.37 -2.68 -1.21", "Ti -1.30 0.26 -3.21", "Ti 1.26 -1.26 -3.26", "H 3.01 1.79 -1.18", "Ti 1.26 1.80 -3.33", "H -2.21 -1.28 -1.17", "H 2.96 -1.25 -1.17", "H 0.40 3.18 -1.18", "H 3.01 4.72 -1.18", "H -4.78 0.26 -1.18", "N -2.19 1.76 -2.22", "N 0.40 -2.76 -2.23", "N 2.98 -1.23 -2.19", "N -2.18 -1.24 -2.19", "N -0.46 -1.23 -4.48", "N 2.97 1.74 -2.20", "N 2.12 0.25 -4.49", "N -0.46 1.75 -4.49", "N 0.40 3.25 -2.20", "H 2.97 -4.24 -1.18", "N 2.99 4.73 -2.19", "N -4.77 0.26 -2.19"]}, "run_times": ["the ground state of a slab in VASP, in PBEsol and then RPBE and then r²SCAN (133 atoms): 3,125 s on 16 vCPUs (AMD EPYC).", "a core hole of a slab in VASP, in PBEsol and then RPBE and then r²SCAN, 3 runs (133 atoms): 2,337 to 3,542 s each on 16 vCPUs (Intel Xeon)."]}